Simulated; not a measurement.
{"formula": "YZrAs", "space_group": "P4/nmm", "property": "relaxed structure and formation energy", "method": {"name": "r²SCAN", "program": "dft", "known_error": "On compounds other than oxides and halides in our tests, it missed measured formation enthalpies by 0.06 eV per atom and volumes by 1.6% on average. Its competing phases and elements may have used any of our builds. Put on one zero, their energies agreed within 0.13 meV per atom in nine of ten, but about one magnetic run in fifty ended in another state."}, "notes": ["A learned potential took the relaxation's first steps, and DFT finished it. No distortion of lower symmetry was looked for, except any that an order of spins or orbitals brings, so the crystal may be unstable against one.", "The hull is built from a list of measured and predicted phases of these elements, in the same method. Most of those were relaxed by a learned potential and then loosely by DFT, which in a few left the potential's cell as it was.", "In our tests the cohesive energies of 22 transition metals missed by 0.4 eV per atom on average, and a compound carries its elements' errors in proportion.", "The states at the Fermi level are averaged over about 0.1 eV.", "The formation energy is relative to hcp Y (ferromagnetic in r²SCAN, unlike the real metal; the moments lower that metal by about 40 meV per Y atom), ω-Zr (lower in r²SCAN than its usual form) and black As (not its usual form).", "r²SCAN can give a metal moments that are too large, or that the real one lacks, and can choose the wrong order."], "structure": {"origin_choice": 2, "cell": {"a": 4.112, "c": 7.961}, "sites": [["Y", "2c", 0.25, 0.25, 0.3586], ["Zr", "2a", 0.75, 0.25, 0], ["As", "2c", 0.25, 0.25, 0.7431]], "relaxed_in": "r²SCAN", "before_relaxation": {"source": "a calculated one from the Alexandria database", "space_group": "P4/nmm", "origin_choice": 2, "cell": {"a": 4.131, "c": 7.921}, "sites": [["Y", "2c", 0.25, 0.25, 0.3569], ["Zr", "2a", 0.75, 0.25, 0], ["As", "2c", 0.25, 0.25, 0.7396]]}}, "values": {"formation_energy_eV_per_atom": -1.138, "energy_above_hull_meV_per_atom": 73, "cohesive_energy_eV_per_atom": 5.36, "band_gap_eV": 0.0, "states_at_fermi_level_per_eV_per_atom": 0.53, "unenhanced_sommerfeld_coefficient_mJ_per_K2_per_mol_of_atoms": 1.26, "density_g_per_cm3": 6.29, "volume_Å3_per_atom": 22.44, "magnetic_order": "ferromagnetic", "kind_of_order_is_decided_in_this_method": true, "net_moment_μB_per_formula_unit": 0.57, "dimensions_of_bonding": 3, "is_polar": false, "nearest_neighbours_Å": {"Zr–As": 2.9, "Y–As": 3.02}, "neighbours": {"Y": "5 As (4 at 3.02 and 1 at 3.06 Å), 4 Zr at 3.52 Å and 4 Y at 3.68 Å", "Zr": "4 As at 2.90 Å, 4 Zr at 2.91 Å and 4 Y at 3.52 Å [ZrAs₄ tetrahedron, angles 90 to 120°]", "As": "4 Zr at 2.90 Å and 5 Y (4 at 3.02 and 1 at 3.06 Å)"}, "lowest_mixture_of_other_formulas": [{"formula": "YAs", "space_group": "Fm-3m", "share_of_atoms": 0.667, "formation_energy_eV_per_atom": -1.816, "structure_is_from": "the Materials Project"}, {"formula": "Zr", "share_of_atoms": 0.333}], "energy_above_that_mixture_meV_per_atom": 73}, "notes_on_the_results": {"notes": ["Through its 5 As, Y shares edges with 8 Y and 4 Zr, and corners with 4 Y (Y–As–Y 149°) and 12 Zr. Through its 4 As, Zr shares edges with 4 Y and 4 Zr, and corners with 12 Y and 4 Zr (Zr–As–Zr 90°).", "Another structure of this formula, one built by analogy with a form of YZrSb, in space group I4/mmm, lies 4 meV per atom above the crystal, which counts as a tie, and has nearly the same volume."]}, "run_times": {"relaxation_and_ground_state": ["The learned potential PET-MAD, first guess at the structure, which DFT may not use (6 atoms): 10 s on 4 vCPUs (AMD EPYC).", "r²SCAN single point, 10 runs: from 5 s (6 atoms, 216 k-points, light settings) to 84 s (12 atoms, 108 k-points, spin-polarised, light settings) on 4 vCPUs, summing to 4.8 min.", "r²SCAN single point, 3 runs (spin-polarised): from 18 s (12 atoms, 324 k-points) to 4.1 min (24 atoms, 108 k-points, light settings) on 16 vCPUs (Intel Xeon), summing to 4.8 min.", "r²SCAN relaxation (6 atoms, 294 k-points, spin-polarised, 5 steps): 11 s on 16 vCPUs (Intel Xeon).", "r²SCAN single point with band energies (6 atoms, 648 k-points, bands at 160 k-points, spin-polarised): 12 s on 16 vCPUs (Intel Xeon).", "Together these used 1.7 vCPU-hours."]}}